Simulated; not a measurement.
{"formula": "La7RuBr12", "space_group": "R-3", "property": "relaxed structure and formation energy", "method": {"name": "r²SCAN+rVV10", "program": "dft", "known_error": "On compounds with a large volume per atom in our tests, it missed measured formation enthalpies by 0.06 eV per atom and volumes by 1.7% on average. Its competing phases and elements may have used any of our builds. Put on one zero, their energies agreed within 0.13 meV per atom in nine of ten, but about one magnetic run in fifty ended in another state."}, "notes": ["A learned potential took the relaxation's first steps, and DFT finished it. No distortion of lower symmetry was looked for, except any that an order of spins or orbitals brings, so the crystal may be unstable against one.", "The hull is built from a list of measured and predicted phases of these elements, in the same method. Most of those were relaxed by a learned potential and then loosely by DFT, which in a few left the potential's cell as it was.", "In our tests the cohesive energies of 22 transition metals missed by 0.4 eV per atom on average, and a compound carries its elements' errors in proportion.", "A label such as La1 counts that element's sites, in the structure's order.", "The formation energy is relative to double hcp La, hcp Ru and solid Br₂.", "Our list of phases has no other structure of this formula, so none was compared.", "Its gap is called direct or indirect in the zone of the magnetic cell, which is twice as large as the crystal's primitive cell and folds its bands.", "r²SCAN+rVV10 can choose the wrong magnetic order, or give one to a crystal that really has none."], "caution": "Some of these results are doubtful; see the notes after them.", "structure": {"cell": {"a": 15.354, "c": 10.181}, "sites": [["La", "3a", 0, 0, 0], ["La", "18f", 0.0418, 0.1634, 0.3346], ["Ru", "3b", 0, 0, 0.5], ["Br", "18f", 0.0273, 0.5883, 0.1611], ["Br", "18f", 0.0496, 0.191, 0.85]], "relaxed_in": "r²SCAN+rVV10", "before_relaxation": {"source": "a calculated one from the Alexandria database", "space_group": "R-3", "cell": {"a": 15.569, "c": 11.086}, "sites": [["La", "3a", 0, 0, 0], ["La", "18f", 0.0385, 0.1657, 0.3556], ["Ru", "3b", 0, 0, 0.5], ["Br", "18f", 0.023, 0.5847, 0.1538], ["Br", "18f", 0.0408, 0.167, 0.8344]]}}, "values": {"formation_energy_eV_per_atom": -1.904, "energy_above_hull_meV_per_atom": 28, "cohesive_energy_eV_per_atom": 4.61, "band_gap_eV": 0.36, "gap_is_direct": true, "least_direct_gap_eV": 0.36, "density_g_per_cm3": 4.87, "volume_Å3_per_atom": 34.64, "magnetic_order": "antiferromagnetic", "kind_of_order_is_decided_in_this_method": false, "net_moment_μB_per_formula_unit": 0.0, "dimensions_of_bonding": 3, "is_polar": false, "nearest_neighbours_Å": {"La–Ru": 2.82, "La–Br": 3.04}, "neighbours": {"La1": "6 Br at 3.05 Å [LaBr₆ octahedron, angles 83 to 97°]", "La2": "1 Ru at 2.82 Å, 5 Br at 3.04 to 3.15 Å and 2 La at 3.91 Å", "Ru": "6 La at 2.82 Å [octahedron]", "Br1": "3 La (1 at 3.04, 1 at 3.06 and 1 at 3.15 Å)", "Br2": "3 La (1 at 3.05, 1 at 3.10 and 1 at 3.11 Å)"}, "lowest_mixture_of_other_formulas": [{"formula": "La2Br5", "space_group": "P2_1/m", "share_of_atoms": 0.583, "formation_energy_eV_per_atom": -2.213, "structure_is_from": "the Materials Project"}, {"formula": "La3RuBr3", "space_group": "P2_1/m", "share_of_atoms": 0.35, "formation_energy_eV_per_atom": -1.527, "structure_is_by_analogy": true}, {"formula": "LaBr", "space_group": "P6_3/mmc", "share_of_atoms": 0.067, "formation_energy_eV_per_atom": -1.605, "structure_is_by_analogy": true}], "energy_above_that_mixture_meV_per_atom": 28}, "notes_on_the_results": {"notes": ["Its opposed spins lie so far apart that its lead over parallel ones probably comes from another filling of the orbitals, and not from their coupling, so the kind of order isn't decided.", "Through its 6 Br, La1 shares edges with 6 La. Through its 5 Br, La2 shares edges with 2 La, and corners with 6 La (La–Br–La 78 to 176°). That count leaves out Ru.", "The La₃RuBr₃ in the mixture lies 11 meV per atom below a measured form, which is in space group I4_132 (COD 4330783).", "In r²SCAN+rVV10, a gap as narrow as this crystal's is often half the real one, or less."]}, "run_times": {"relaxation_and_ground_state": ["The learned potential PET-MAD, first guess at the structure, which DFT may not use (20 atoms): 12 s on 4 vCPUs (AMD EPYC).", "r²SCAN+rVV10 single point, 17 runs: from 9 s (20 atoms, 54 k-points, light settings) to 3.8 min (40 atoms, 32 k-points, spin-polarised, light settings) on 16 vCPUs (Intel Xeon), summing to 15 min.", "r²SCAN+rVV10 relaxation, 5 runs (spin-polarised): from 44 s (20 atoms, 4×4×4 k-mesh, 5 steps) to 1.8 min (20 atoms, 4×4×4 k-mesh, 9 steps) on 16 vCPUs, summing to 6.2 min.", "r²SCAN+rVV10 single point with band energies, 2 runs (40 atoms, 81 k-points, spin-polarised): 2.2 min (bands at 36 k-points) and 5.3 min (bands at 62 k-points) on 16 vCPUs (Intel Xeon).", "Together these used 7.6 vCPU-hours."]}}